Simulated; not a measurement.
{"formula": "CeMnBr6", "space_group": "P-31m", "property": "relaxed structure and formation energy", "method": {"name": "r²SCAN+U+rVV10 (U = 1.7 eV on Mn)", "program": "dft", "known_error": "On oxides and halides with a U in our tests, it missed measured formation enthalpies by 0.03 eV per atom and volumes by 2% on average."}, "notes": ["A learned potential took the relaxation's first steps, and DFT finished it. No distortion of lower symmetry was looked for, except any that an order of spins or orbitals brings, so the crystal may be unstable against one.", "The hull is built from a list of measured and predicted phases of these elements, in the same method. Most of those were relaxed by a learned potential and then loosely by DFT, which in a few left the potential's cell as it was.", "The energies of the metals with a U, and of O₂, F₂ and Cl₂, each have a shift that is fitted to measured formation enthalpies.", "The formation energy is relative to fcc Ce, Mn's fitted energy and solid Br₂.", "Our list of phases has no other structure of this formula, so none was compared.", "r²SCAN leaves the 4f electron of trivalent Ce at the Fermi level, which can make an insulator a metal. A partly filled 4f shell has several states in r²SCAN, and a calculation can end in one that is up to 0.1 eV per atom above the lowest.", "In our tests on five chlorides and bromides, the gap in r²SCAN with a U was up to 1.5 eV too narrow.", "r²SCAN+U+rVV10 can choose the wrong magnetic order, or give one to a crystal that really has none."], "caution": "Some of these results are doubtful; see the notes after them.", "structure": {"cell": {"a": 6.645, "c": 6.858}, "sites": [["Ce", "1a", 0, 0, 0], ["Mn", "1b", 0, 0, 0.5], ["Br", "6k", 0.3223, 0, 0.2614]], "relaxed_in": "r²SCAN+U+rVV10 (U = 1.7 eV on Mn)", "before_relaxation": {"source": "a calculated one from the Alexandria database", "space_group": "C2/m", "cell": {"a": 7.184, "b": 12.482, "c": 6.898, "beta": 91.27}, "sites": [["Ce", "2a", 0, 0, 0], ["Mn", "2c", 0, 0, 0.5], ["Br", "4i", 0.2975, 0, 0.2719], ["Br", "8j", 0.149, 0.1483, 0.7387]]}}, "values": {"formation_energy_eV_per_atom": -1.515, "energy_above_hull_meV_per_atom": 54, "band_gap_eV": 0.94, "gap_is_direct": false, "least_direct_gap_eV": 0.95, "density_g_per_cm3": 4.27, "volume_Å3_per_atom": 32.78, "magnetic_order": "ferromagnetic", "kind_of_order_is_decided_in_this_method": false, "net_moment_μB_per_formula_unit": 5.0, "dimensions_of_bonding": 1, "is_polar": false, "nearest_neighbours_Å": {"Mn–Br": 2.69, "Ce–Br": 2.79}, "neighbours": {"Ce": "6 Br at 2.79 Å and 2 Mn at 3.43 Å [CeBr₆ octahedron, angles 83 to 97°]", "Mn": "6 Br at 2.69 Å and 2 Ce at 3.43 Å [MnBr₆ octahedron, angles 87 to 93°]", "Br": "1 Mn at 2.69 Å and 1 Ce at 2.79 Å"}, "lowest_mixture_of_other_formulas": [{"formula": "CeBr4", "space_group": "I4_1/a", "share_of_atoms": 0.625, "formation_energy_eV_per_atom": -1.754, "structure_is_by_analogy": true}, {"formula": "MnBr2", "space_group": "P-3m1", "share_of_atoms": 0.375, "formation_energy_eV_per_atom": -1.259, "structure_is_from": "the Materials Project"}], "energy_above_that_mixture_meV_per_atom": 54}, "notes_on_the_results": {"notes": ["Another state ties with parallel spins, which are shown by convention.", "The lowest orders that were compared lie within 1 meV per magnetic atom of each other, so in this method the crystal would order only below about 10 K, if at all, unless other pairs of spins couple more strongly.", "The crystal's relaxation began in space group C2/m with 8 atoms in the primitive cell, and ended within 0.03 Å of the higher symmetry of space group P-31m.", "Through its 6 Br, Ce shares faces with 2 Mn. Through its 6 Br, Mn shares faces with 2 Ce.", "The strongest bonds, judged by their lengths, form chains, and the shortest contact between those is Br–Br at 3.90 Å.", "The magnetic order is undecided, since the lowest states are too close to rank with confidence.", "Occupations of the d shells' natural orbitals, out of 1 for each spin, with U = 1.7 eV on Mn: Mn, majority 1.00 × 2, 0.99 × 3 and minority 0.11 × 2, 0.03, 0.02 × 2.", "The band gap is indirect, from a point near k = (0.25, −0.12, 0.17) to K. Both edges of the gap belong to the majority spin. The least direct gap within one spin lies at a point near k = (0.3, −0.14, 0.15). Here k is in the reciprocal axes of the conventional cell.", "Its Ce comes out tetravalent, with no moment, which is doubtful in a compound without N, O, F or Cl: in our tests Ce was trivalent in all 30 such compounds that had a gap and a measured structure, though most of their formulas ask for that. So the real crystal, if it exists, may have moments on Ce, and then a narrower gap or none, whatever the method's usual error."]}, "run_times": {"relaxation_and_ground_state": ["The learned potential PET-OMat, first guess at the structure, which DFT may not use (8 atoms): 9 s on 4 vCPUs (Intel Xeon).", "r²SCAN+U+rVV10 single point, 4 runs (8 atoms, spin-polarised): from 30 s (48 k-points, light settings) to 56 s (36 k-points) on 4 vCPUs (Intel Xeon), summing to 2.7 min.", "r²SCAN+U+rVV10 single point, 7 runs (spin-polarised): from 17 s (16 atoms, 24 k-points, light settings) to 38 s (8 atoms, 192 k-points) on 16 vCPUs (Intel Xeon), summing to 3.3 min.", "r²SCAN+U+rVV10 relaxation, 5 runs (spin-polarised): from 32 s (8 atoms, 72 k-points, 2 steps) to 3.9 min (16 atoms, 36 k-points, 9 steps) on 16 vCPUs (Intel Xeon), summing to 9.3 min.", "r²SCAN+U+rVV10 single point with band energies, 2 runs (8 atoms, 144 k-points, spin-polarised): 25 s (bands at 90 k-points) and 59 s (bands at 153 k-points) on 16 vCPUs.", "Together these used 3.9 vCPU-hours."]}}